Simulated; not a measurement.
{"film": "amorphous GeSe", "guest": "V", "method": "Plane-wave PAW DFT in our DFT code, at Γ, in fixed periodic cells with one added atom of the guest. Many starts were proposed by a learned potential, and r²SCAN found every structure here, with a cutoff of 330 eV, coarse grids and a held total spin. Energies are single points at those structures, with a free spin and the program's search for lower electronic states, in r²SCAN, r²SCAN+rVV10 and PBEsol at 570 eV, and in HSE06 and DD-PBE0 at 510 eV. (The cutoffs are smooth, and the program's warnings quote their upper ends, 10% higher.) Another method may prefer another site, spin or path than r²SCAN's. DD-PBE0 is PBE0 with 1/ε∞ of exact exchange, here 0.11. A full shell with a wide gap was tested for a magnetic state only in r²SCAN. There is no spin–orbit coupling, and no thermal or zero-point term. A cell's highest filled and lowest empty Kohn–Sham levels are given where they lie at the guest, shifted for its images, which can put them outside the gap.", "cells": "The film is modelled by 6 periodic cells, with no surface, which were chosen from 10 for a low energy and a wide gap. First a learned NEP potential quenched them from the melt at a median rate of about 0.5 K/ps under 0.3 GPa, and the learned PET-MAD-S 1.6 annealed those. r²SCAN, in an earlier build of our DFT code, then aged each by keeping whichever of over 100 local disturbances lowered it, and r²SCAN+rVV10 relaxed it to zero stress. This record uses 2 of them.", "check_against_measurements": "We found no measured energy of solution or charge level to check these against. In As₂Se₃, cells with Cu, Ag or Au are stablest at −1 at mid-gap, while tracers of all three drift as about +1 in the real glass. In HSE06, +1 lies under 0.1 eV higher (4% of the gap or less). The guest's Bader charge is nearly the same at both, so the glass holds the two further electrons. Ten ions' bonds in silica, two silicate glasses and As₂Se₃ were a mean of 3.7% from those in X-ray absorption, and mostly too long, which missed our mark of 3%. The measured ions have compensating charges nearby, which these lack, and six are in a glass of another composition.", "known_errors": "Cells scatter by a median 0.14 eV, and in 10 trials another seed's first search moved the stablest energy by a mean of 0.15 eV (each about 6% of a typical one), and at worst by 0.65 eV. In cells four times as large, 9 energies at charge +1 moved by a mean of 0.02 eV (about 1%), 16 at +2 by 0.10 eV (2%), and 10 at higher charges by 0.25 eV (5%), and at worst by 0.53 eV. About a tenth of charged sites have a potential that is centred away from the guest, and can be further off. VASP's r²SCAN, at the same structures, differed from 21 energies of solution by a mean of 0.04 eV (1.5%). A search twice as hard found a site over 0.1 eV lower for 16 of 81 charges, and ended that much higher for 3. Real films have rarer and deeper sites, and other defects, than a few small cells do, and their density may differ.", "film_alone": {"atoms_in_a_cell": {"Ge": 52, "Se": 52}, "density_g_per_cm3": 4.72, "r²SCAN_permittivity_at_Γ_as_a_median_of_three_cells": {"static": 15.19, "optical": 8.98}, "gap_at_Γ_eV": {"r²SCAN": 0.98, "r²SCAN+rVV10": 0.97, "PBEsol": 0.78, "HSE06": 1.33, "DD-PBE0": 1.3}}, "definitions": "An energy of solution is that of moving one atom from its own crystal (bcc V, relaxed in each semilocal method on a dense mesh), or from the vacuum, to the lowest site found in a cell. Any electrons go to or from the middle of that method's gap. A real contact sets another Fermi level, and each eV higher adds the charge × 1 eV, so a negative energy needn't mean that the metal dissolves. A charge is the whole cell's, and needn't be the guest's oxidation state. Its images are corrected by Kumagai and Oba's scheme. Charges from 0 to +5 were tried. A learned potential relaxed over 100 starts in a cell, in its voids and its bonds, and at each charge r²SCAN relaxed the lowest few and some others. The guest replaces no atom, so a slow reaction with the film could end lower. A charge has values only if r²SCAN leaves no loose electron, hole or spin in the film in at least half of the cells, though the film's own bonds may take up or give a pair of electrons. A level under 0 or over the gap lies in a band. Two of the film's atoms count as bonded up to 0.33 Å over their covalent radii's sum, unless both are Si, Ge, B or P and they share two or more N, O or C neighbours. A bond is listed as broken or made only if their distance also changes by over 0.5 Å, and a metal's contacts with metals, Si or Ge aren't listed.", "stablest_charge_at_mid-gap": {"r²SCAN": "0", "r²SCAN+rVV10": "0", "PBEsol": "0", "HSE06": "0", "DD-PBE0": "0"}, "its_mean_energy_of_solution_eV": {"from_its_crystal": {"r²SCAN": -1.0, "r²SCAN+rVV10": -1.04, "PBEsol": -0.44}, "from_the_free_atom": {"r²SCAN": -5.65, "r²SCAN+rVV10": -5.95, "PBEsol": -6.42, "HSE06": -5.18, "DD-PBE0": -5.39}}, "references'_moments_μB": {"the_free_atom": 5.0}, "mean_charge_levels_over_the_valence_edge_eV": {"r²SCAN": {"+5/+4": -0.63, "+4/+3": -0.32, "+3/+2": 0.08, "+2/+1": 0.27, "+1/0": 0.28}, "r²SCAN+rVV10": {"+5/+4": -0.62, "+4/+3": -0.34, "+3/+2": 0.06, "+2/+1": 0.27, "+1/0": 0.28}, "PBEsol": {"+5/+4": -0.45, "+4/+3": -0.12, "+3/+1": 0.15, "+1/0": 0.24}, "HSE06": {"+5/+4": -0.49, "+4/+3": -0.32, "+3/+2": 0.15, "+2/0": 0.49}, "DD-PBE0": {"+5/+4": -0.42, "+4/+3": -0.14, "+3/+2": 0.33, "+2/+1": 0.45, "+1/0": 0.46}}, "methods_agree_on": {"the_stablest_charge": true, "the_sign_from_its_crystal": true, "the_sign_from_the_free_atom": true}, "by_charge": {"0": {"mean_from_its_crystal_eV": {"r²SCAN": -1.0, "r²SCAN+rVV10": -1.04, "PBEsol": -0.44}, "mean_from_the_free_atom_eV": {"r²SCAN": -5.65, "r²SCAN+rVV10": -5.95, "PBEsol": -6.42, "HSE06": -5.18, "DD-PBE0": -5.39}, "r²SCAN_lowest_sites": {"cell 1": {"from_its_crystal_eV": -1.25, "the_same_in_VASP_6.6.1_eV": -1.25, "film's_bonds_changed": {"broken": {"Ge–Se": 4}, "made": {"Ge–Se": 3}}, "neighbours_Å": "Ge 2.58, Se 2.60, Se 2.60, Se 2.63, Se 2.64, Se 2.68", "guest's_Bader_charge_e": 1.2, "cell's_moment_μB": 3.0, "guest's_Hirshfeld_moment_μB": 2.5, "atoms_within_3.6_Å_of_the_guest_xyz": "Ge 1.31 1.98 1.01; Se -0.56 1.72 -1.86; Se -1.37 0.57 2.14; Se 1.62 -0.63 -1.97; Se -1.88 -1.71 -0.70; Se 1.79 -1.36 1.46; Ge 2.39 -2.41 -0.63; Ge -3.24 -0.61 1.07"}, "cell 2": {"from_its_crystal_eV": -0.75, "film's_bonds_changed": {"broken": {"Ge–Se": 2}, "made": {"Ge–Se": 1}}, "neighbours_Å": "Se 2.50, Se 2.54, Ge 2.54, Ge 2.57, Se 2.63, Se 2.64, Ge 3.08", "guest's_Bader_charge_e": 1.14, "cell's_moment_μB": 3.0, "guest's_Hirshfeld_moment_μB": 2.41, "highest_filled_level": {"over_the_film's_valence_edge_eV": 0.4, "share_on_the_guest": 0.57}, "atoms_within_3.6_Å_of_the_guest_xyz": "Se -0.94 1.86 1.39; Se -0.23 1.34 -2.14; Ge -2.37 -0.73 -0.56; Ge -0.26 -0.23 2.54; Se 2.40 0.90 0.60; Se 0.92 -2.33 -0.82; Ge 2.75 -0.75 -1.17; Ge 1.89 0.79 -2.94"}}}, "+1": {"mean_from_its_crystal_eV": {"r²SCAN": -0.79, "r²SCAN+rVV10": -0.83, "PBEsol": -0.29}, "mean_from_the_free_atom_eV": {"r²SCAN": -5.44, "r²SCAN+rVV10": -5.74, "PBEsol": -6.27, "HSE06": -4.93, "DD-PBE0": -5.2}, "r²SCAN_lowest_sites": {"cell 1": {"from_its_crystal_eV": -0.87, "the_same_in_VASP_6.6.1_eV": -0.86, "charge_correction_in_that_eV": 0.07, "film's_bonds_changed": {"broken": {"Ge–Se": 4, "Ge–Ge": 1}, "made": {"Ge–Se": 4}}, "neighbours_Å": "Ge 2.59, Se 2.59, Se 2.60, Se 2.63, Se 2.64, Se 2.69", "guest's_Bader_charge_e": 1.21, "cell's_moment_μB": 2.0, "guest's_Hirshfeld_moment_μB": 2.5, "highest_filled_level": {"over_the_film's_valence_edge_eV": -0.12, "share_on_the_guest": 0.43}, "atoms_within_3.6_Å_of_the_guest_xyz": "Ge 1.30 1.98 1.04; Se -0.56 1.74 -1.84; Se -1.38 0.55 2.14; Se 1.63 -0.60 -1.98; Se -1.89 -1.70 -0.68; Se 1.82 -1.34 1.46; Ge 2.40 -2.39 -0.63; Ge -3.27 -0.60 1.05"}, "cell 2": {"from_its_crystal_eV": -0.71, "charge_correction_in_that_eV": 0.08, "film's_bonds_changed": {"broken": {"Ge–Se": 2}, "made": {"Ge–Se": 1}}, "neighbours_Å": "Se 2.42, Se 2.43, Ge 2.55, Ge 2.62, Se 2.63, Se 2.66, Ge 3.18", "guest's_Bader_charge_e": 1.27, "cell's_moment_μB": 2.0, "guest's_Hirshfeld_moment_μB": 1.89, "lowest_empty_level": {"over_the_film's_valence_edge_eV": 0.49, "share_on_the_guest": 0.55}, "atoms_within_3.6_Å_of_the_guest_xyz": "Se -0.93 1.72 1.44; Se -0.12 1.25 -2.08; Ge -2.35 -0.83 -0.52; Ge -0.20 -0.40 2.58; Se 2.42 0.79 0.67; Se 0.99 -2.38 -0.68; Ge 2.87 -0.88 -1.05; Ge 2.05 0.66 -2.83"}}}, "+2": {"mean_from_its_crystal_eV": {"r²SCAN": -0.57, "r²SCAN+rVV10": -0.61, "PBEsol": 0.17}, "mean_from_the_free_atom_eV": {"r²SCAN": -5.22, "r²SCAN+rVV10": -5.53, "PBEsol": -5.8, "HSE06": -4.83, "DD-PBE0": -5.0}, "r²SCAN_lowest_sites": {"cell 1": {"from_its_crystal_eV": -0.65, "the_same_in_VASP_6.6.1_eV": -0.64, "charge_correction_in_that_eV": 0.36, "film's_bonds_changed": {"broken": {"Ge–Se": 3}, "made": {"Ge–Ge": 1, "Ge–Se": 2}}, "neighbours_Å": "Se 2.67, Se 2.67, Se 2.69, Se 2.71, Se 2.73, Se 2.77", "guest's_Bader_charge_e": 1.24, "cell's_moment_μB": 3.0, "guest's_Hirshfeld_moment_μB": 2.65, "atoms_within_3.6_Å_of_the_guest_xyz": "Se -1.22 0.67 2.27; Se 0.86 -0.71 -2.43; Se -1.08 1.96 -1.49; Se 1.98 1.81 0.40; Se -2.24 -1.46 -0.51; Se 1.04 -1.87 1.76"}, "cell 2": {"from_its_crystal_eV": -0.49, "charge_correction_in_that_eV": 0.32, "film's_bonds_changed": {"broken": {"Ge–Se": 2}, "made": {"Ge–Se": 2}}, "neighbours_Å": "Se 2.62, Se 2.63, Se 2.67, Ge 2.69, Ge 2.71, Se 2.81", "guest's_Bader_charge_e": 1.18, "cell's_moment_μB": 3.0, "guest's_Hirshfeld_moment_μB": 2.59, "atoms_within_3.6_Å_of_the_guest_xyz": "Se -1.66 1.95 0.58; Se 0.37 -2.54 0.60; Se 1.65 1.05 1.81; Ge -1.38 -0.18 -2.30; Ge -2.16 -1.21 1.11; Se 2.43 0.68 -1.22; Ge 1.77 2.86 0.07"}}}, "+3": {"mean_from_its_crystal_eV": {"r²SCAN": -0.16, "r²SCAN+rVV10": -0.19, "PBEsol": 0.18}, "mean_from_the_free_atom_eV": {"r²SCAN": -4.81, "r²SCAN+rVV10": -5.1, "PBEsol": -5.79, "HSE06": -4.31, "DD-PBE0": -4.68}, "r²SCAN_lowest_sites": {"cell 1": {"from_its_crystal_eV": -0.28, "the_same_in_VASP_6.6.1_eV": -0.26, "charge_correction_in_that_eV": 0.64, "film's_bonds_changed": {"broken": {"Ge–Se": 9, "Ge–Ge": 2}, "made": {"Ge–Se": 9}}, "neighbours_Å": "Se 2.45, Se 2.48, Ge 2.55, Se 2.62, Se 2.65, Ge 2.65", "guest's_Bader_charge_e": 1.28, "cell's_moment_μB": 2.0, "guest's_Hirshfeld_moment_μB": 1.9, "lowest_empty_level": {"over_the_film's_valence_edge_eV": 0.27, "share_on_the_guest": 0.51}, "atoms_within_3.6_Å_of_the_guest_xyz": "Se 0.65 -0.64 -2.28; Se -1.61 1.86 -0.24; Ge 0.58 -2.11 1.31; Se 2.40 0.99 0.34; Se -2.24 -1.41 -0.03; Ge 0.00 1.07 2.43; Ge 2.55 0.76 -2.03; Ge -3.32 0.42 -1.16"}, "cell 2": {"from_its_crystal_eV": -0.04, "charge_correction_in_that_eV": 0.63, "film's_bonds_changed": {"broken": {"Ge–Se": 4}, "made": {"Ge–Se": 4}}, "neighbours_Å": "Ge 2.58, Se 2.59, Se 2.60, Se 2.63, Ge 2.67, Ge 2.70, Se 2.89", "guest's_Bader_charge_e": 1.23, "cell's_moment_μB": 2.0, "guest's_Hirshfeld_moment_μB": 2.05, "atoms_within_3.6_Å_of_the_guest_xyz": "Ge 1.79 1.83 -0.31; Se -0.91 -2.09 1.23; Se -2.18 1.27 0.61; Se 0.30 0.79 2.49; Ge -0.58 -1.71 -1.97; Ge -0.59 1.18 -2.36; Se 2.57 -1.16 0.63; Ge 1.15 -3.09 0.78"}}}, "+4": {"mean_from_its_crystal_eV": {"r²SCAN": 0.65, "r²SCAN+rVV10": 0.63, "PBEsol": 0.7}, "mean_from_the_free_atom_eV": {"r²SCAN": -4.0, "r²SCAN+rVV10": -4.28, "PBEsol": -5.28, "HSE06": -3.32, "DD-PBE0": -3.9}, "r²SCAN_lowest_sites": {"cell 1": {"from_its_crystal_eV": 0.65, "the_same_in_VASP_6.6.1_eV": 0.67, "charge_correction_in_that_eV": 1.07, "film's_bonds_changed": {"broken": {"Ge–Se": 9, "Ge–Ge": 1}, "made": {"Ge–Se": 8}}, "neighbours_Å": "Se 2.42, Se 2.43, Se 2.44, Ge 2.56, Ge 2.65, Se 2.72", "guest's_Bader_charge_e": 1.33, "cell's_moment_μB": 1.0, "guest's_Hirshfeld_moment_μB": 1.36, "lowest_empty_level": {"over_the_film's_valence_edge_eV": -0.3, "share_on_the_guest": 0.47}, "atoms_within_3.6_Å_of_the_guest_xyz": "Se -2.05 -1.29 0.01; Se 0.78 -0.56 -2.23; Se -1.42 1.96 -0.30; Ge 0.65 -2.11 1.29; Ge 0.13 1.14 2.39; Se 2.50 0.98 0.39; Ge -3.17 0.51 -1.11; Ge 2.73 0.76 -1.97"}, "cell 2": {"from_its_crystal_eV": 0.65, "charge_correction_in_that_eV": 1.07, "film's_bonds_changed": {"broken": {"Ge–Se": 4, "Ge–Ge": 2}, "made": {"Ge–Se": 8, "Ge–Ge": 1}}, "neighbours_Å": "Ge 2.57, Ge 2.58, Ge 2.61, Se 2.63, Se 2.64, Se 2.65, Se 2.81", "guest's_Bader_charge_e": 1.22, "cell's_moment_μB": 1.0, "guest's_Hirshfeld_moment_μB": 1.91, "atoms_within_3.6_Å_of_the_guest_xyz": "Ge 1.04 -0.03 2.35; Ge -1.65 -1.39 1.40; Ge 0.14 -2.24 -1.32; Se -2.35 0.71 -0.94; Se 0.19 2.42 1.02; Se 2.64 -0.13 -0.21; Se 0.30 -0.15 -2.79; Ge -1.59 3.06 -0.74; Ge 0.72 2.86 -2.05"}}}, "+5": {"mean_from_its_crystal_eV": {"r²SCAN": 1.77, "r²SCAN+rVV10": 1.74, "PBEsol": 1.53}, "mean_from_the_free_atom_eV": {"r²SCAN": -2.88, "r²SCAN+rVV10": -3.17, "PBEsol": -4.44, "HSE06": -2.17, "DD-PBE0": -2.82}, "r²SCAN_lowest_sites": {"cell 1": {"from_its_crystal_eV": 1.95, "the_same_in_VASP_6.6.1_eV": 1.88, "charge_correction_in_that_eV": 1.61, "film's_bonds_changed": {"broken": {"Ge–Se": 9, "Ge–Ge": 1}, "made": {"Ge–Se": 7}}, "neighbours_Å": "Se 2.33, Se 2.35, Se 2.42, Ge 2.60, Ge 2.65, Se 2.71", "guest's_Bader_charge_e": 1.33, "cell's_moment_μB": 0.0, "guest's_Hirshfeld_moment_μB": 0.99, "atoms_within_3.6_Å_of_the_guest_xyz": "Se -1.25 1.95 -0.30; Se -1.88 -1.42 0.00; Se 0.80 -0.59 -2.21; Ge 0.76 -2.12 1.29; Ge 0.20 1.13 2.39; Se 2.54 0.87 0.41; Ge -3.00 0.42 -1.14; Ge 2.80 0.69 -1.96"}, "cell 2": {"from_its_crystal_eV": 1.59, "charge_correction_in_that_eV": 1.73, "film's_bonds_changed": {"broken": {"Ge–Se": 4, "Ge–Ge": 1}, "made": {"Ge–Se": 9, "Ge–Ge": 1}}, "neighbours_Å": "Ge 2.49, Ge 2.50, Se 2.53, Se 2.56, Ge 2.59, Se 2.62, Se 2.64", "guest's_Bader_charge_e": 1.21, "cell's_moment_μB": 2.0, "guest's_Hirshfeld_moment_μB": 1.73, "atoms_within_3.6_Å_of_the_guest_xyz": "Ge 0.12 -2.30 -0.95; Ge -1.62 -1.27 1.42; Se 0.30 0.04 -2.52; Se 0.28 2.30 1.08; Ge 1.08 0.02 2.36; Se -2.36 0.70 -0.89; Se 2.64 -0.07 -0.17; Ge -1.54 3.00 -0.97"}}}}, "doubts": ["Some of these results are doubtful; see the notes after them."], "notes_on_the_results": {"doubts": ["No lower charge than the stablest was tried.", "At charge +1 in cell 1, in r²SCAN, r²SCAN+rVV10 and PBEsol, a hole lies in the film, or in a new bond between its anions.", "At charge +1 in cell 1, in HSE06, much of the spin lies in the film, away from the guest.", "At charge +4 in cell 2, in r²SCAN, r²SCAN+rVV10, HSE06 and DD-PBE0, much of the spin lies in the film, away from the guest.", "At charge +5 in cell 1, in HSE06, a hole lies in the film, or in a new bond between its anions.", "At charge +5 in cell 1, in r²SCAN, r²SCAN+rVV10 and DD-PBE0, much of the spin lies in the film, away from the guest.", "At charge +5 in cell 1, the state in HSE06 has a moment of about 2 μB, but the structure was found with 0.", "At charge +5 in cell 1, the state in r²SCAN, r²SCAN+rVV10 and DD-PBE0 has opposite spins on different atoms, but the structure was found without spin.", "At charge +5 in cell 1, the program questions the state or energy in DD-PBE0 (changed_filling).", "At charge +5 in cell 1, the program questions the state or energy in HSE06 and DD-PBE0 (gap_may_close).", "At charge +5 in cell 2, the state in r²SCAN, r²SCAN+rVV10, PBEsol, HSE06 and DD-PBE0 has a moment of about 2 μB, but the structure was found with 0."]}, "run_times": ["relaxations with a learned potential, and not DFT, 24 runs (105 atoms): 2 to 16 s each on one shared H100.", "relaxations at each charge, in r²SCAN at the searches' cutoff, in our DFT code, 2 runs (105 atoms): 443 to 455 s each on one H100.", "single points in r²SCAN, then r²SCAN+rVV10, then PBEsol, with the search for lower states, in our DFT code, 14 runs (104 to 105 atoms): 242 to 1,280 s each on 8 vCPUs (AMD EPYC, AMD EPYC 9755).", "single points in HSE06, then DD-PBE0, with the search for lower states, in our DFT code, 2 runs (104 atoms): 42 to 49 s each on one H200.", "relaxations at each charge, in r²SCAN at the searches' cutoff, in our DFT code (105 atoms): 3,520 s on 4 vCPUs (AMD EPYC 9755).", "relaxations of the film with the guest taken out, in r²SCAN at the searches' cutoff, in our DFT code, 2 runs (104 atoms): 1,733 to 2,216 s each on 4 vCPUs (AMD EPYC 9755).", "single points in r²SCAN, with the search for lower states, in our DFT code, 2 runs (104 atoms): 987 to 1,519 s each on 8 vCPUs (AMD EPYC 9755).", "single points in HSE06, then DD-PBE0, with the search for lower states, in our DFT code, 12 runs (105 atoms): 41 to 91 s each on one H100.", "the free atom in r²SCAN, in our DFT code (1 atoms): 92 s on 8 vCPUs (AMD EPYC).", "the free atom in r²SCAN+rVV10, in our DFT code (1 atoms): 97 s on 8 vCPUs (AMD EPYC).", "the free atom in PBEsol, in our DFT code (1 atoms): 85 s on 8 vCPUs (AMD EPYC).", "the free atom in HSE06, in our DFT code (1 atoms): 114 s on 8 vCPUs (AMD EPYC).", "the free atom in DD-PBE0, in our DFT code (1 atoms): 175 s on 8 vCPUs (AMD EPYC 9755).", "the guest's own crystal, relaxed in r²SCAN, in our DFT code (1 atoms): 15 s on 8 vCPUs (AMD EPYC).", "the guest's own crystal, relaxed in r²SCAN+rVV10, in our DFT code (1 atoms): 14 s on 8 vCPUs (AMD EPYC).", "the guest's own crystal, relaxed in PBEsol, in our DFT code (1 atoms): 9 s on 8 vCPUs (AMD EPYC)."]}